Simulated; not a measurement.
{"series": "Fluorite oxides with 2 Ce on cation sites, in a cell of 32 formula units, as a (001) film at +2% strain", "what_changes": "the host", "about": "These values are gathered from the members' own records, and the series may have further members that aren't given here. A pair of members is compared in the methods that have both. The methods disagree on it if two put it in opposite orders, each by more than any stated margin, and it's otherwise too close to tell if one is within that margin. Signs are counted likewise. A percentage is null where the mean size is within the margin. Agreement between methods doesn't show that they're right.", "quantities": [{"quantity": "the monoclinic (P2₁/c) phase's energy over that of the polar phase in the film's named orientation, in meV per formula unit", "methods_and_checks": ["DFT, from structures that the learned potential PET-MAD proposed. Each semilocal functional has its own relaxations, and any other method is a single point on those of r²SCAN+rVV10. A film is a bulk cell, strained from its own composition's stress-free polar phase. This phase takes its lowest orientation on that plane in r²SCAN+rVV10, while the polar one that it's set against isn't turned. The other methods mostly keep that orientation, which needn't be their lowest. The nearest checks against measurements follow, for r²SCAN+rVV10. The tetragonal phase's energy over the monoclinic's at 0 K, against the heats of that change in hot HfO2 and ZrO2: 28% too high on 2 values (mark 30%); the change is 98% off. This missed our marks. Whether the dopants with which one lab found a high remanent polarisation (Y, La, Sr, Ba, Nd, Sm and Er) favour polar over monoclinic HfO2, at 6.25%, more than those with a low one (Al, Ga, In, Mg, Co and Ni): 42 of 42 pairs go the right way. This met our marks. The order within either group wasn't tested. Which way HfO2's phases move with more Y, Sr, Ba, Mg or Ce, against experiment: 5 of 6 go the right way. This met our marks. The wrong one is Mg's."], "members": [{"member": "Hf0.5Zr0.5O2", "r²SCAN+rVV10": -55.8, "r²SCAN": -73.2, "PBEsol": -73.7, "LDA": -61.7, "HSE06": -86.1}, {"member": "HfO2", "r²SCAN+rVV10": -60.7, "r²SCAN": -78.8, "PBEsol": -77.6, "LDA": -66.4, "HSE06": -83.2}, {"member": "ZrO2", "r²SCAN+rVV10": -51.5, "r²SCAN": -68.2, "PBEsol": -70.5, "LDA": -57.8, "HSE06": -88.7}], "agreement": {"margin": 2.0, "all methods": {"on_each_member's_sign": {"agree": 3, "disagree": 0}, "on_each_pair's_order": {"agree": 0, "disagree": 3}}, "r²SCAN against r²SCAN+rVV10": {"on_each_member's_sign": {"agree": 3, "disagree": 0}, "on_each_pair's_order": {"agree": 3, "disagree": 0}, "mean_difference": -17.4, "mean_absolute_difference_as_percent_of_the_mean_size": 31.1, "mean_absolute_difference_in_changes_between_members_as_percent_of_their_mean_size": 15.2}, "PBEsol against r²SCAN+rVV10": {"on_each_member's_sign": {"agree": 3, "disagree": 0}, "on_each_pair's_order": {"agree": 3, "disagree": 0}, "mean_difference": -17.9, "mean_absolute_difference_as_percent_of_the_mean_size": 32.0, "mean_absolute_difference_in_changes_between_members_as_percent_of_their_mean_size": 22.8}, "LDA against r²SCAN+rVV10": {"on_each_member's_sign": {"agree": 3, "disagree": 0}, "on_each_pair's_order": {"agree": 3, "disagree": 0}, "mean_difference": -5.97, "mean_absolute_difference_as_percent_of_the_mean_size": 10.7, "mean_absolute_difference_in_changes_between_members_as_percent_of_their_mean_size": 6.5}, "HSE06 against r²SCAN+rVV10": {"on_each_member's_sign": {"agree": 3, "disagree": 0}, "on_each_pair's_order": {"agree": 0, "disagree": 3}, "mean_difference": -30.0, "mean_absolute_difference_as_percent_of_the_mean_size": 53.6, "mean_absolute_difference_in_changes_between_members_as_percent_of_their_mean_size": 159.8}}}, {"quantity": "the tetragonal (P4₂/nmc) phase's energy over that of the polar phase in the film's named orientation, in meV per formula unit", "methods_and_checks": ["DFT, from structures that the learned potential PET-MAD proposed. Each semilocal functional has its own relaxations, and any other method is a single point on those of r²SCAN+rVV10. A film is a bulk cell, strained from its own composition's stress-free polar phase. This phase takes its lowest orientation on that plane in r²SCAN+rVV10, while the polar one that it's set against isn't turned. The other methods mostly keep that orientation, which needn't be their lowest. The nearest checks against measurements follow, for r²SCAN+rVV10. The tetragonal phase's energy over the monoclinic's at 0 K, against the heats of that change in hot HfO2 and ZrO2: 28% too high on 2 values (mark 30%); the change is 98% off. This missed our marks. Whether the dopants with which one lab found a high remanent polarisation (Y, La, Sr, Ba, Nd, Sm and Er) favour polar over monoclinic HfO2, at 6.25%, more than those with a low one (Al, Ga, In, Mg, Co and Ni): 42 of 42 pairs go the right way. This met our marks. The order within either group wasn't tested. Which way HfO2's phases move with more Y, Sr, Ba, Mg or Ce, against experiment: 5 of 6 go the right way. This met our marks. The wrong one is Mg's."], "members": [{"member": "Hf0.5Zr0.5O2", "note": "No value, as the tetragonal phase relaxed to a structure nearer to the monoclinic phase."}, {"member": "HfO2", "note": "Its own record lists a doubt. The cell that is listed as tetragonal is so only on average. It has distorted with the cell's own period, and only 0% of the Hf and Zr that could have eight bonds keep them. An undistorted tetragonal phase would lie higher. In r²SCAN, the tetragonal phase distorted past our own limits for counting it as that phase. In PBEsol, the tetragonal phase distorted past our own limits for counting it as that phase. In LDA, the tetragonal phase distorted past our own limits for counting it as that phase.", "r²SCAN+rVV10": 0.0, "HSE06": -21.4}, {"member": "ZrO2", "note": "Its own record lists a doubt. The cell that is listed as tetragonal is so only on average. It has distorted with the cell's own period, and only 0% of the Hf and Zr that could have eight bonds keep them. An undistorted tetragonal phase would lie higher.", "r²SCAN+rVV10": -7.5, "r²SCAN": -22.5, "PBEsol": -27.0, "LDA": -12.3, "HSE06": -39.2}], "agreement": {"margin": 2.0, "all methods": {"on_each_member's_sign": {"agree": 1, "disagree": 0, "too_close_to_tell": 1}, "on_each_pair's_order": {"agree": 1, "disagree": 0}}, "HSE06 against r²SCAN+rVV10": {"on_each_member's_sign": {"agree": 1, "disagree": 0, "too_close_to_tell": 1}, "on_each_pair's_order": {"agree": 1, "disagree": 0}, "mean_difference": -26.6, "mean_absolute_difference_as_percent_of_the_mean_size": 708.0, "mean_absolute_difference_in_changes_between_members_as_percent_of_their_mean_size": 137.3}}}, {"quantity": "the best-oriented polar phase's energy over that of the polar phase in the film's named orientation, in meV per formula unit", "methods_and_checks": ["DFT, from structures that the learned potential PET-MAD proposed. Each semilocal functional has its own relaxations, and any other method is a single point on those of r²SCAN+rVV10. A film is a bulk cell, strained from its own composition's stress-free polar phase. This phase takes its lowest orientation on that plane in r²SCAN+rVV10, while the polar one that it's set against isn't turned. The other methods mostly keep that orientation, which needn't be their lowest. The nearest checks against measurements follow, for r²SCAN+rVV10. The tetragonal phase's energy over the monoclinic's at 0 K, against the heats of that change in hot HfO2 and ZrO2: 28% too high on 2 values (mark 30%); the change is 98% off. This missed our marks. Whether the dopants with which one lab found a high remanent polarisation (Y, La, Sr, Ba, Nd, Sm and Er) favour polar over monoclinic HfO2, at 6.25%, more than those with a low one (Al, Ga, In, Mg, Co and Ni): 42 of 42 pairs go the right way. This met our marks. The order within either group wasn't tested. Which way HfO2's phases move with more Y, Sr, Ba, Mg or Ce, against experiment: 5 of 6 go the right way. This met our marks. The wrong one is Mg's."], "members": [{"member": "Hf0.5Zr0.5O2", "r²SCAN+rVV10": -12.0, "r²SCAN": -12.2, "PBEsol": -10.9, "LDA": -10.5, "HSE06": -11.6}, {"member": "HfO2", "r²SCAN+rVV10": -13.0, "r²SCAN": -13.2, "PBEsol": -11.8, "LDA": -11.4, "HSE06": -10.7}, {"member": "ZrO2", "r²SCAN+rVV10": -11.2, "r²SCAN": -11.3, "PBEsol": -10.2, "LDA": -9.6, "HSE06": -12.4}], "agreement": {"margin": 2.0, "all methods": {"on_each_member's_sign": {"agree": 3, "disagree": 0}, "on_each_pair's_order": {"agree": 0, "disagree": 0, "too_close_to_tell": 3}}, "r²SCAN against r²SCAN+rVV10": {"on_each_member's_sign": {"agree": 3, "disagree": 0}, "on_each_pair's_order": {"agree": 0, "disagree": 0, "too_close_to_tell": 3}, "mean_difference": -0.167, "mean_absolute_difference_as_percent_of_the_mean_size": 1.4, "mean_absolute_difference_in_changes_between_members_as_percent_of_their_mean_size": null}, "PBEsol against r²SCAN+rVV10": {"on_each_member's_sign": {"agree": 3, "disagree": 0}, "on_each_pair's_order": {"agree": 0, "disagree": 0, "too_close_to_tell": 3}, "mean_difference": 1.1, "mean_absolute_difference_as_percent_of_the_mean_size": 9.1, "mean_absolute_difference_in_changes_between_members_as_percent_of_their_mean_size": null}, "LDA against r²SCAN+rVV10": {"on_each_member's_sign": {"agree": 3, "disagree": 0}, "on_each_pair's_order": {"agree": 0, "disagree": 0, "too_close_to_tell": 3}, "mean_difference": 1.57, "mean_absolute_difference_as_percent_of_the_mean_size": 13.0, "mean_absolute_difference_in_changes_between_members_as_percent_of_their_mean_size": null}, "HSE06 against r²SCAN+rVV10": {"on_each_member's_sign": {"agree": 3, "disagree": 0}, "on_each_pair's_order": {"agree": 0, "disagree": 0, "too_close_to_tell": 3}, "mean_difference": 0.5, "mean_absolute_difference_as_percent_of_the_mean_size": 10.8, "mean_absolute_difference_in_changes_between_members_as_percent_of_their_mean_size": null}}}, {"quantity": "the polar phase's gap, in eV", "methods_and_checks": ["DFT, from structures that the learned potential PET-MAD proposed. Each semilocal functional has its own relaxations, and any other method is a single point on those of r²SCAN+rVV10. A film is a bulk cell, strained from its own composition's stress-free polar phase. The gap counts a defect's level. The nearest checks against measurements follow. The HSE06 gap, against a film of Hf0.5Zr0.5O2: 6% too high on 1 value (mark 10%). This met our marks."], "members": [{"member": "Hf0.5Zr0.5O2", "r²SCAN+rVV10": 2.27, "r²SCAN": 2.24, "PBEsol": 2.0, "LDA": 2.06, "HSE06": 3.85}, {"member": "HfO2", "r²SCAN+rVV10": 2.27, "r²SCAN": 2.24, "PBEsol": 2.0, "LDA": 2.05, "HSE06": 3.87}, {"member": "ZrO2", "r²SCAN+rVV10": 2.27, "r²SCAN": 2.24, "PBEsol": 2.01, "LDA": 2.06, "HSE06": 3.85}], "agreement": {"margin": 0.03, "all methods": {"on_each_member's_sign": {"agree": 3, "disagree": 0}, "on_each_pair's_order": {"agree": 0, "disagree": 0, "too_close_to_tell": 3}}, "r²SCAN against r²SCAN+rVV10": {"on_each_member's_sign": {"agree": 3, "disagree": 0}, "on_each_pair's_order": {"agree": 0, "disagree": 0, "too_close_to_tell": 3}, "mean_difference": -0.03, "mean_absolute_difference_as_percent_of_the_mean_size": 1.3, "mean_absolute_difference_in_changes_between_members_as_percent_of_their_mean_size": null}, "PBEsol against r²SCAN+rVV10": {"on_each_member's_sign": {"agree": 3, "disagree": 0}, "on_each_pair's_order": {"agree": 0, "disagree": 0, "too_close_to_tell": 3}, "mean_difference": -0.267, "mean_absolute_difference_as_percent_of_the_mean_size": 11.7, "mean_absolute_difference_in_changes_between_members_as_percent_of_their_mean_size": null}, "LDA against r²SCAN+rVV10": {"on_each_member's_sign": {"agree": 3, "disagree": 0}, "on_each_pair's_order": {"agree": 0, "disagree": 0, "too_close_to_tell": 3}, "mean_difference": -0.213, "mean_absolute_difference_as_percent_of_the_mean_size": 9.4, "mean_absolute_difference_in_changes_between_members_as_percent_of_their_mean_size": null}, "HSE06 against r²SCAN+rVV10": {"on_each_member's_sign": {"agree": 3, "disagree": 0}, "on_each_pair's_order": {"agree": 0, "disagree": 0, "too_close_to_tell": 3}, "mean_difference": 1.59, "mean_absolute_difference_as_percent_of_the_mean_size": 69.9, "mean_absolute_difference_in_changes_between_members_as_percent_of_their_mean_size": null}}}, {"quantity": "the barrier to uniform reversal by the tetragonal structure, in meV per formula unit", "methods_and_checks": ["DFT, from structures that the learned potential PET-MAD proposed. Each semilocal functional has its own relaxations, and any other method is a single point on those of r²SCAN+rVV10. A film is a bulk cell, strained from its own composition's stress-free polar phase. A barrier is its top over the starting state, so it leaves out the larger climb from any lower structure on the way. Barriers have no measured values. The nearest checks against measurements follow, for r²SCAN+rVV10. The steepest slope of a uniform reversal's energy against its polarisation, on the route where it's least, against the coercive fields along c of (111) HfO2 films with Ce, Y or Zr: 7.7 times as large on 5 values (mark 50%). This missed our marks. Films switch by nuclei and moving walls."], "members": [{"member": "Hf0.5Zr0.5O2", "note": "Its own record lists a doubt. In r²SCAN the band by the tetragonal structure settled on another way than in r²SCAN+rVV10, so its top (44.9 meV per formula unit) isn't counted as this route's barrier. In LDA the band by the tetragonal structure settled on another way than in r²SCAN+rVV10, so its top (52.9 meV per formula unit) isn't counted as this route's barrier.", "r²SCAN+rVV10": 53.3, "PBEsol": 52.0, "HSE06": 52.9}, {"member": "HfO2", "note": "No value, for a reason that its own record gives."}, {"member": "ZrO2", "note": "Its own record lists a doubt. In r²SCAN the band by the tetragonal structure falls into another phase, and has its top between two forms of that, so its top (21.2 meV per formula unit) isn't counted as this route's barrier. In LDA the band by the tetragonal structure settled on another way than in r²SCAN+rVV10, so its top (35.7 meV per formula unit) isn't counted as this route's barrier.", "r²SCAN+rVV10": 33.5, "PBEsol": 34.8, "HSE06": 33.8}], "agreement": {"margin": 2.0, "all methods": {"on_each_member's_sign": {"agree": 2, "disagree": 0}, "on_each_pair's_order": {"agree": 1, "disagree": 0}}, "PBEsol against r²SCAN+rVV10": {"on_each_member's_sign": {"agree": 2, "disagree": 0}, "on_each_pair's_order": {"agree": 1, "disagree": 0}, "mean_difference": 0.0, "mean_absolute_difference_as_percent_of_the_mean_size": 3.0, "mean_absolute_difference_in_changes_between_members_as_percent_of_their_mean_size": 13.1}, "HSE06 against r²SCAN+rVV10": {"on_each_member's_sign": {"agree": 2, "disagree": 0}, "on_each_pair's_order": {"agree": 1, "disagree": 0}, "mean_difference": -0.05, "mean_absolute_difference_as_percent_of_the_mean_size": 0.8, "mean_absolute_difference_in_changes_between_members_as_percent_of_their_mean_size": 3.5}}}, {"quantity": "the barrier to uniform reversal across the cation planes, in meV per formula unit", "methods_and_checks": ["DFT, from structures that the learned potential PET-MAD proposed. Each semilocal functional has its own relaxations, and any other method is a single point on those of r²SCAN+rVV10. A film is a bulk cell, strained from its own composition's stress-free polar phase. A barrier is its top over the starting state, so it leaves out the larger climb from any lower structure on the way. Barriers have no measured values. The nearest checks against measurements follow, for r²SCAN+rVV10. The steepest slope of a uniform reversal's energy against its polarisation, on the route where it's least, against the coercive fields along c of (111) HfO2 films with Ce, Y or Zr: 7.7 times as large on 5 values (mark 50%). This missed our marks. Films switch by nuclei and moving walls."], "members": [{"member": "Hf0.5Zr0.5O2", "r²SCAN+rVV10": 152.4, "r²SCAN": 172.3, "PBEsol": 154.7, "LDA": 142.3, "HSE06": 192.8}, {"member": "HfO2", "r²SCAN+rVV10": 168.6, "r²SCAN": 188.8, "PBEsol": 169.6, "LDA": 157.7, "HSE06": 206.5}, {"member": "ZrO2", "r²SCAN+rVV10": 137.6, "r²SCAN": 157.5, "PBEsol": 140.9, "LDA": 127.7, "HSE06": 181.2}], "agreement": {"margin": 2.0, "all methods": {"on_each_member's_sign": {"agree": 3, "disagree": 0}, "on_each_pair's_order": {"agree": 3, "disagree": 0}}, "r²SCAN against r²SCAN+rVV10": {"on_each_member's_sign": {"agree": 3, "disagree": 0}, "on_each_pair's_order": {"agree": 3, "disagree": 0}, "mean_difference": 20.0, "mean_absolute_difference_as_percent_of_the_mean_size": 13.1, "mean_absolute_difference_in_changes_between_members_as_percent_of_their_mean_size": 1.0}, "PBEsol against r²SCAN+rVV10": {"on_each_member's_sign": {"agree": 3, "disagree": 0}, "on_each_pair's_order": {"agree": 3, "disagree": 0}, "mean_difference": 2.2, "mean_absolute_difference_as_percent_of_the_mean_size": 1.4, "mean_absolute_difference_in_changes_between_members_as_percent_of_their_mean_size": 7.4}, "LDA against r²SCAN+rVV10": {"on_each_member's_sign": {"agree": 3, "disagree": 0}, "on_each_pair's_order": {"agree": 3, "disagree": 0}, "mean_difference": -10.3, "mean_absolute_difference_as_percent_of_the_mean_size": 6.7, "mean_absolute_difference_in_changes_between_members_as_percent_of_their_mean_size": 3.2}, "HSE06 against r²SCAN+rVV10": {"on_each_member's_sign": {"agree": 3, "disagree": 0}, "on_each_pair's_order": {"agree": 3, "disagree": 0}, "mean_difference": 40.6, "mean_absolute_difference_as_percent_of_the_mean_size": 26.6, "mean_absolute_difference_in_changes_between_members_as_percent_of_their_mean_size": 18.4}}}, {"quantity": "the barrier on the lowest free path found, in meV per formula unit", "methods_and_checks": ["DFT, from structures that the learned potential PET-MAD proposed. Each semilocal functional has its own relaxations, and any other method is a single point on those of r²SCAN+rVV10. A film is a bulk cell, strained from its own composition's stress-free polar phase. A barrier is its top over the starting state, so it leaves out the larger climb from any lower structure on the way. On a free path the rows of atoms needn't reverse in step, so its barrier depends on the cell's size. The main method is r²SCAN+rVV10. The other methods have only the saddle that is highest in the main one. Barriers have no measured values. The nearest checks against measurements follow, for r²SCAN+rVV10. The steepest slope of a uniform reversal's energy against its polarisation, on the route where it's least, against the coercive fields along c of (111) HfO2 films with Ce, Y or Zr: 7.7 times as large on 5 values (mark 50%). This missed our marks. Films switch by nuclei and moving walls."], "members": [{"member": "Hf0.5Zr0.5O2", "note": "Its rows are in step at its top. Its own record lists a doubt. In PET-MAD the free path passes through a structure 60 meV per formula unit below both polar states. The barrier that is given counts from the start, and the climb out of that structure is larger. On the free path HSE06 has only a point at the r²SCAN+rVV10 top, and is much lower there. Its own top may lie elsewhere on that path and be higher.", "r²SCAN+rVV10": 16.6, "r²SCAN": 9.4, "PBEsol": 14.6, "LDA": 24.0, "HSE06": 6.3}, {"member": "HfO2", "note": "Its rows are in step at its top. Its own record lists a doubt. In PET-MAD the free path passes through a structure 75 meV per formula unit below both polar states. The barrier that is given counts from the start, and the climb out of that structure is larger. On the free path HSE06 has only a point at the r²SCAN+rVV10 top, and is much lower there. Its own top may lie elsewhere on that path and be higher.", "r²SCAN+rVV10": 17.7, "r²SCAN": 10.6, "PBEsol": 15.1, "LDA": 22.7, "HSE06": 10.1}, {"member": "ZrO2", "note": "Its own record lists a doubt. In PET-MAD the free path passes through a structure 50 meV per formula unit below both polar states. The barrier that is given counts from the start, and the climb out of that structure is larger. On the free path HSE06 has only a point at the r²SCAN+rVV10 top, and is much lower there. Its own top may lie elsewhere on that path and be higher.", "r²SCAN+rVV10": 16.4, "r²SCAN": 9.6, "PBEsol": 14.4, "LDA": 22.9, "HSE06": 3.7}], "agreement": {"margin": 2.0, "all methods": {"on_each_member's_sign": {"agree": 3, "disagree": 0}, "on_each_pair's_order": {"agree": 0, "disagree": 0, "too_close_to_tell": 3}}, "r²SCAN against r²SCAN+rVV10": {"on_each_member's_sign": {"agree": 3, "disagree": 0}, "on_each_pair's_order": {"agree": 0, "disagree": 0, "too_close_to_tell": 3}, "mean_difference": -7.03, "mean_absolute_difference_as_percent_of_the_mean_size": 41.6, "mean_absolute_difference_in_changes_between_members_as_percent_of_their_mean_size": null}, "PBEsol against r²SCAN+rVV10": {"on_each_member's_sign": {"agree": 3, "disagree": 0}, "on_each_pair's_order": {"agree": 0, "disagree": 0, "too_close_to_tell": 3}, "mean_difference": -2.2, "mean_absolute_difference_as_percent_of_the_mean_size": 13.0, "mean_absolute_difference_in_changes_between_members_as_percent_of_their_mean_size": null}, "LDA against r²SCAN+rVV10": {"on_each_member's_sign": {"agree": 3, "disagree": 0}, "on_each_pair's_order": {"agree": 0, "disagree": 0, "too_close_to_tell": 3}, "mean_difference": 6.3, "mean_absolute_difference_as_percent_of_the_mean_size": 37.3, "mean_absolute_difference_in_changes_between_members_as_percent_of_their_mean_size": null}, "HSE06 against r²SCAN+rVV10": {"on_each_member's_sign": {"agree": 3, "disagree": 0}, "on_each_pair's_order": {"agree": 0, "disagree": 0, "too_close_to_tell": 3}, "mean_difference": -10.2, "mean_absolute_difference_as_percent_of_the_mean_size": 60.4, "mean_absolute_difference_in_changes_between_members_as_percent_of_their_mean_size": null}}}, {"quantity": "the polarisation that reverses by the tetragonal structure, in μC/cm²", "methods_and_checks": ["DFT, from structures that the learned potential PET-MAD proposed. Each semilocal functional has its own relaxations, and any other method is a single point on those of r²SCAN+rVV10. A film is a bulk cell, strained from its own composition's stress-free polar phase. The nearest checks against measurements follow, for r²SCAN+rVV10. The polarisation by the tetragonal route, against spontaneous ones inferred from Y-doped HfO2 films: 12% off on 3 values (mark 20%). This met our marks. That polarisation, against √3 times the remanent one of (111) HfO2 films with Ce, Y or Zr: 2.1 times as large on 5 values (mark 20%); the changes are 46% off; 2 of 2 go the right way. This missed our marks. A remanent value counts only the part of a film that is polar and switches."], "members": [{"member": "Hf0.5Zr0.5O2", "r²SCAN+rVV10": 43.8, "r²SCAN": 40.8, "PBEsol": 44.4, "LDA": 47.9}, {"member": "HfO2", "r²SCAN+rVV10": 44.5, "r²SCAN": 41.4, "PBEsol": 44.8, "LDA": 48.1}, {"member": "ZrO2", "r²SCAN+rVV10": 43.0, "r²SCAN": 40.0, "PBEsol": 43.9, "LDA": 47.5}], "agreement": {"margin": 0.3, "all methods": {"on_each_member's_sign": {"agree": 3, "disagree": 0}, "on_each_pair's_order": {"agree": 2, "disagree": 0, "too_close_to_tell": 1}}, "r²SCAN against r²SCAN+rVV10": {"on_each_member's_sign": {"agree": 3, "disagree": 0}, "on_each_pair's_order": {"agree": 3, "disagree": 0}, "mean_difference": -3.03, "mean_absolute_difference_as_percent_of_the_mean_size": 6.9, "mean_absolute_difference_in_changes_between_members_as_percent_of_their_mean_size": 6.7}, "PBEsol against r²SCAN+rVV10": {"on_each_member's_sign": {"agree": 3, "disagree": 0}, "on_each_pair's_order": {"agree": 3, "disagree": 0}, "mean_difference": 0.6, "mean_absolute_difference_as_percent_of_the_mean_size": 1.4, "mean_absolute_difference_in_changes_between_members_as_percent_of_their_mean_size": 40.0}, "LDA against r²SCAN+rVV10": {"on_each_member's_sign": {"agree": 3, "disagree": 0}, "on_each_pair's_order": {"agree": 2, "disagree": 0, "too_close_to_tell": 1}, "mean_difference": 4.07, "mean_absolute_difference_as_percent_of_the_mean_size": 9.3, "mean_absolute_difference_in_changes_between_members_as_percent_of_their_mean_size": 60.0}}}, {"quantity": "the polarisation that reverses across the cation planes, in μC/cm²", "methods_and_checks": ["DFT, from structures that the learned potential PET-MAD proposed. Each semilocal functional has its own relaxations, and any other method is a single point on those of r²SCAN+rVV10. A film is a bulk cell, strained from its own composition's stress-free polar phase. The nearest checks against measurements follow, for r²SCAN+rVV10. The polarisation by the tetragonal route, against spontaneous ones inferred from Y-doped HfO2 films: 12% off on 3 values (mark 20%). This met our marks. That polarisation, against √3 times the remanent one of (111) HfO2 films with Ce, Y or Zr: 2.1 times as large on 5 values (mark 20%); the changes are 46% off; 2 of 2 go the right way. This missed our marks. A remanent value counts only the part of a film that is polar and switches."], "members": [{"member": "Hf0.5Zr0.5O2", "r²SCAN+rVV10": 71.6, "r²SCAN": 74.0, "PBEsol": 71.4, "LDA": 69.7}, {"member": "HfO2", "r²SCAN+rVV10": 71.8, "r²SCAN": 74.3, "PBEsol": 71.7, "LDA": 70.3}, {"member": "ZrO2", "r²SCAN+rVV10": 71.6, "r²SCAN": 74.0, "PBEsol": 71.3, "LDA": 69.4}], "agreement": {"margin": 0.3, "all methods": {"on_each_member's_sign": {"agree": 3, "disagree": 0}, "on_each_pair's_order": {"agree": 0, "disagree": 0, "too_close_to_tell": 3}}, "r²SCAN against r²SCAN+rVV10": {"on_each_member's_sign": {"agree": 3, "disagree": 0}, "on_each_pair's_order": {"agree": 0, "disagree": 0, "too_close_to_tell": 3}, "mean_difference": 2.43, "mean_absolute_difference_as_percent_of_the_mean_size": 3.4, "mean_absolute_difference_in_changes_between_members_as_percent_of_their_mean_size": null}, "PBEsol against r²SCAN+rVV10": {"on_each_member's_sign": {"agree": 3, "disagree": 0}, "on_each_pair's_order": {"agree": 0, "disagree": 0, "too_close_to_tell": 3}, "mean_difference": -0.2, "mean_absolute_difference_as_percent_of_the_mean_size": 0.3, "mean_absolute_difference_in_changes_between_members_as_percent_of_their_mean_size": null}, "LDA against r²SCAN+rVV10": {"on_each_member's_sign": {"agree": 3, "disagree": 0}, "on_each_pair's_order": {"agree": 0, "disagree": 0, "too_close_to_tell": 3}, "mean_difference": -1.87, "mean_absolute_difference_as_percent_of_the_mean_size": 2.6, "mean_absolute_difference_in_changes_between_members_as_percent_of_their_mean_size": null}}}]}